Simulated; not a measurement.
{"formula": "La4SBr5", "space_group": "C2/m", "property": "Bader charges", "method": {"name": "r²SCAN+rVV10, with Bader's analysis of the density", "program": "our DFT code", "known_error": "In our tests on over 100 crystals, our DFT code's and VASP's mean charges of an element differed by 0.01 e in the median, and by about 0.3 e at most, in perchlorates, where our DFT code's match a calculation with all the electrons."}, "notes": ["Sites are numbered by element in the order of the structure's list, and are given only where an element's atoms differ by 0.05 e or more.", "A Bader charge is not an oxidation state: in a salt it's usually smaller, and in an alloy it also counts how the atoms share the space.", "Our own script averages the atoms' charges, and gives any maximum of the density on a bond between two like atoms of a non-metal or metalloid to those atoms.", "Electrons between the atoms, as in an electride, count as an atom's unless the density has a maximum there."], "values": {"mean_charges_e": {"La": 1.45, "S": -1.89, "Br": -0.78}, "charges_of_unlike_sites_e": {"Br1": -0.8, "Br2": -0.81, "Br3": -0.75}, "mean_basin_volumes_Å3": {"La": 24.4, "S": 26.6, "Br": 37.5}}, "structure": {"cell": {"a": 18.558, "b": 4.082, "c": 8.613, "beta": 105.67}, "sites": [["La", "4i", 0.1539, 0, 0.0827], ["La", "4i", 0.5007, 0, 0.2246], ["S", "2a", 0, 0, 0], ["Br", "2c", 0, 0, 0.5], ["Br", "4i", 0.3296, 0, 0.1814], ["Br", "4i", 0.33, 0, 0.6469]], "relaxed_in": "r²SCAN+rVV10", "starting_structure": "a calculated one from the Alexandria database"}, "ground_state": {"method": "r²SCAN+rVV10", "program": "our DFT code", "energy_above_hull_meV_per_atom": 11, "magnetic_order": "none"}, "run_times": {"this_property": ["Our DFT code, r²SCAN+rVV10 single point with Bader charges (10 atoms, 288 k-points): 24 s on 16 vCPUs (Intel Xeon)."]}}